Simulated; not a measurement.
{"series": "the step X–H + H′₂ → X–H′ + HH′ (X is the site's own atom), at the dangling bonds in a stack of Al₂O₃ on 4H-SiC(0001)", "what_changes": "the site", "about": "These values are gathered from the members' own records, and the series may have further members that aren't given here. A pair of members is compared in the methods that have both. The methods disagree on it if two put it in opposite orders, each by more than any stated margin, and it's otherwise too close to tell if one is within that margin. Signs are counted likewise. A percentage is null where the mean size is within the margin. Agreement between methods doesn't show that they're right.", "quantities": [{"quantity": "the barrier from the start, in eV", "methods_and_checks": ["Plane-wave PAW DFT, with waves that fade out about a cutoff of 510 eV and end at 561, the one k-point (¼, ¼, ¼) and 0.01 eV of Gaussian smearing. A learned potential proposed each route, and r²SCAN and HSE06 each relaxed its ends and its elastic band, unless a member's note says otherwise. The other hybrids are single points on HSE06's path, and the other functionals on r²SCAN's. Each member has its own lowest route, so the partner atoms can differ, as well as what the series changes. A route has a start and an end. Each is this route's own local minimum, with the reactants or the products side by side, and their lowest form can lie well under it. Against 10 measured activation energies of H₂'s reaction with dangling bonds and of the H's loss, with zero-point terms, HSE06 was 0.35 eV off on average (16% of their size). That missed our marks, but beat predicting no change between like cases. The others' mean misses were: HISS 0.36 eV (17%), r²SCAN 0.39 eV (18%). At the Si and Ge of a channel, its barriers counted from H₂ in the gas were on average 0.33 eV too low (21%), and its energies to free an H atom 0.48 eV too high (18%). Some of the measured barriers count from H₂ dissolved in the oxide, which could move that first error by 0.1 eV (6%) either way. Those are all in Si, SiGe, SiC or SiO₂, and no other material's, passivant's or step's energy was checked. On Al₂O₃ on 4H-SiC(0001): The disorder of so small a cell leaves a built-in field of about 0.9 V/nm in the film, in HSE06, which shifts its levels with depth."], "members": [{"member": "a dangling bond on C, backed by three Si, at H169, 0.9 Å into the 4H-SiC from interface 2, the C face, (000-1), of 4H-SiC under Al₂O₃", "note": "In HSE06 the path passes a well of at least 0.23 eV, so it is more than one step, and only one of its tops was climbed.", "HSE06": 1.51, "HISS": 1.72, "r²SCAN": 1.51, "r²SCAN+rVV10": 1.48, "RPBE": 1.3}, {"member": "a dangling bond on Si, backed by three C, at H151, 0.9 Å into the 4H-SiC from interface 1, the Si face, (0001), of 4H-SiC under Al₂O₃", "HSE06": 1.87, "HISS": 2.06, "r²SCAN": 1.83, "r²SCAN+rVV10": 1.82, "RPBE": 1.72}], "agreement": {"margin": 0.05, "all methods": {"on_each_member's_sign": {"agree": 2, "disagree": 0}, "on_each_pair's_order": {"agree": 1, "disagree": 0}}, "HISS against HSE06": {"on_each_member's_sign": {"agree": 2, "disagree": 0}, "on_each_pair's_order": {"agree": 1, "disagree": 0}, "mean_difference": 0.2, "mean_absolute_difference_as_percent_of_the_mean_size": 11.8, "mean_absolute_difference_in_changes_between_members_as_percent_of_their_mean_size": 5.6}, "r²SCAN against HSE06": {"on_each_member's_sign": {"agree": 2, "disagree": 0}, "on_each_pair's_order": {"agree": 1, "disagree": 0}, "mean_difference": -0.02, "mean_absolute_difference_as_percent_of_the_mean_size": 1.2, "mean_absolute_difference_in_changes_between_members_as_percent_of_their_mean_size": 11.1}, "r²SCAN+rVV10 against HSE06": {"on_each_member's_sign": {"agree": 2, "disagree": 0}, "on_each_pair's_order": {"agree": 1, "disagree": 0}, "mean_difference": -0.04, "mean_absolute_difference_as_percent_of_the_mean_size": 2.4, "mean_absolute_difference_in_changes_between_members_as_percent_of_their_mean_size": 5.6}, "RPBE against HSE06": {"on_each_member's_sign": {"agree": 2, "disagree": 0}, "on_each_pair's_order": {"agree": 1, "disagree": 0}, "mean_difference": -0.18, "mean_absolute_difference_as_percent_of_the_mean_size": 10.7, "mean_absolute_difference_in_changes_between_members_as_percent_of_their_mean_size": 16.7}}}, {"quantity": "the reverse barrier, in eV", "methods_and_checks": ["Plane-wave PAW DFT, with waves that fade out about a cutoff of 510 eV and end at 561, the one k-point (¼, ¼, ¼) and 0.01 eV of Gaussian smearing. A learned potential proposed each route, and r²SCAN and HSE06 each relaxed its ends and its elastic band, unless a member's note says otherwise. The other hybrids are single points on HSE06's path, and the other functionals on r²SCAN's. Each member has its own lowest route, so the partner atoms can differ, as well as what the series changes. A route has a start and an end. Each is this route's own local minimum, with the reactants or the products side by side, and their lowest form can lie well under it. Against 10 measured activation energies of H₂'s reaction with dangling bonds and of the H's loss, with zero-point terms, HSE06 was 0.35 eV off on average (16% of their size). That missed our marks, but beat predicting no change between like cases. The others' mean misses were: HISS 0.36 eV (17%), r²SCAN 0.39 eV (18%). At the Si and Ge of a channel, its barriers counted from H₂ in the gas were on average 0.33 eV too low (21%), and its energies to free an H atom 0.48 eV too high (18%). Some of the measured barriers count from H₂ dissolved in the oxide, which could move that first error by 0.1 eV (6%) either way. Those are all in Si, SiGe, SiC or SiO₂, and no other material's, passivant's or step's energy was checked. On Al₂O₃ on 4H-SiC(0001): The disorder of so small a cell leaves a built-in field of about 0.9 V/nm in the film, in HSE06, which shifts its levels with depth."], "members": [{"member": "a dangling bond on C, backed by three Si, at H169, 0.9 Å into the 4H-SiC from interface 2, the C face, (000-1), of 4H-SiC under Al₂O₃", "note": "In HSE06 the path passes a well of at least 0.23 eV, so it is more than one step, and only one of its tops was climbed.", "HSE06": 1.51, "HISS": 1.74, "r²SCAN": 1.51, "r²SCAN+rVV10": 1.48, "RPBE": 1.3}, {"member": "a dangling bond on Si, backed by three C, at H151, 0.9 Å into the 4H-SiC from interface 1, the Si face, (0001), of 4H-SiC under Al₂O₃", "HSE06": 1.87, "HISS": 2.05, "r²SCAN": 1.83, "r²SCAN+rVV10": 1.81, "RPBE": 1.71}], "agreement": {"margin": 0.05, "all methods": {"on_each_member's_sign": {"agree": 2, "disagree": 0}, "on_each_pair's_order": {"agree": 1, "disagree": 0}}, "HISS against HSE06": {"on_each_member's_sign": {"agree": 2, "disagree": 0}, "on_each_pair's_order": {"agree": 1, "disagree": 0}, "mean_difference": 0.205, "mean_absolute_difference_as_percent_of_the_mean_size": 12.1, "mean_absolute_difference_in_changes_between_members_as_percent_of_their_mean_size": 13.9}, "r²SCAN against HSE06": {"on_each_member's_sign": {"agree": 2, "disagree": 0}, "on_each_pair's_order": {"agree": 1, "disagree": 0}, "mean_difference": -0.02, "mean_absolute_difference_as_percent_of_the_mean_size": 1.2, "mean_absolute_difference_in_changes_between_members_as_percent_of_their_mean_size": 11.1}, "r²SCAN+rVV10 against HSE06": {"on_each_member's_sign": {"agree": 2, "disagree": 0}, "on_each_pair's_order": {"agree": 1, "disagree": 0}, "mean_difference": -0.045, "mean_absolute_difference_as_percent_of_the_mean_size": 2.7, "mean_absolute_difference_in_changes_between_members_as_percent_of_their_mean_size": 8.3}, "RPBE against HSE06": {"on_each_member's_sign": {"agree": 2, "disagree": 0}, "on_each_pair's_order": {"agree": 1, "disagree": 0}, "mean_difference": -0.185, "mean_absolute_difference_as_percent_of_the_mean_size": 10.9, "mean_absolute_difference_in_changes_between_members_as_percent_of_their_mean_size": 13.9}}}, {"quantity": "the reaction energy, in eV", "methods_and_checks": ["Plane-wave PAW DFT, with waves that fade out about a cutoff of 510 eV and end at 561, the one k-point (¼, ¼, ¼) and 0.01 eV of Gaussian smearing. A learned potential proposed each route, and r²SCAN and HSE06 each relaxed its ends and its elastic band, unless a member's note says otherwise. The other hybrids are single points on HSE06's path, and the other functionals on r²SCAN's. Each member has its own lowest route, so the partner atoms can differ, as well as what the series changes. A route has a start and an end. Each is this route's own local minimum, with the reactants or the products side by side, and their lowest form can lie well under it. Against 10 measured activation energies of H₂'s reaction with dangling bonds and of the H's loss, with zero-point terms, HSE06 was 0.35 eV off on average (16% of their size). That missed our marks, but beat predicting no change between like cases. The others' mean misses were: HISS 0.36 eV (17%), r²SCAN 0.39 eV (18%). At the Si and Ge of a channel, its barriers counted from H₂ in the gas were on average 0.33 eV too low (21%), and its energies to free an H atom 0.48 eV too high (18%). Some of the measured barriers count from H₂ dissolved in the oxide, which could move that first error by 0.1 eV (6%) either way. Those are all in Si, SiGe, SiC or SiO₂, and no other material's, passivant's or step's energy was checked. On Al₂O₃ on 4H-SiC(0001): The disorder of so small a cell leaves a built-in field of about 0.9 V/nm in the film, in HSE06, which shifts its levels with depth."], "members": [{"member": "a dangling bond on C, backed by three Si, at H169, 0.9 Å into the 4H-SiC from interface 2, the C face, (000-1), of 4H-SiC under Al₂O₃", "note": "In HSE06 the path passes a well of at least 0.23 eV, so it is more than one step, and only one of its tops was climbed.", "HSE06": -0.01, "HISS": -0.01, "r²SCAN": -0.01, "r²SCAN+rVV10": -0.01, "RPBE": 0.0}, {"member": "a dangling bond on Si, backed by three C, at H151, 0.9 Å into the 4H-SiC from interface 1, the Si face, (0001), of 4H-SiC under Al₂O₃", "HSE06": 0.0, "HISS": 0.01, "r²SCAN": 0.01, "r²SCAN+rVV10": 0.01, "RPBE": 0.01}], "agreement": {"margin": 0.05, "all methods": {"on_each_member's_sign": {"agree": 0, "disagree": 0, "too_close_to_tell": 2}, "on_each_pair's_order": {"agree": 0, "disagree": 0, "too_close_to_tell": 1}}, "HISS against HSE06": {"on_each_member's_sign": {"agree": 0, "disagree": 0, "too_close_to_tell": 2}, "on_each_pair's_order": {"agree": 0, "disagree": 0, "too_close_to_tell": 1}, "mean_difference": 0.005, "mean_absolute_difference_as_percent_of_the_mean_size": null, "mean_absolute_difference_in_changes_between_members_as_percent_of_their_mean_size": null}, "r²SCAN against HSE06": {"on_each_member's_sign": {"agree": 0, "disagree": 0, "too_close_to_tell": 2}, "on_each_pair's_order": {"agree": 0, "disagree": 0, "too_close_to_tell": 1}, "mean_difference": 0.005, "mean_absolute_difference_as_percent_of_the_mean_size": null, "mean_absolute_difference_in_changes_between_members_as_percent_of_their_mean_size": null}, "r²SCAN+rVV10 against HSE06": {"on_each_member's_sign": {"agree": 0, "disagree": 0, "too_close_to_tell": 2}, "on_each_pair's_order": {"agree": 0, "disagree": 0, "too_close_to_tell": 1}, "mean_difference": 0.005, "mean_absolute_difference_as_percent_of_the_mean_size": null, "mean_absolute_difference_in_changes_between_members_as_percent_of_their_mean_size": null}, "RPBE against HSE06": {"on_each_member's_sign": {"agree": 0, "disagree": 0, "too_close_to_tell": 2}, "on_each_pair's_order": {"agree": 0, "disagree": 0, "too_close_to_tell": 1}, "mean_difference": 0.01, "mean_absolute_difference_as_percent_of_the_mean_size": null, "mean_absolute_difference_in_changes_between_members_as_percent_of_their_mean_size": null}}}, {"quantity": "the top's height over the separated reactants, with the site neutral, any molecule in the gas and any carrier at the band edge of 4H-SiC, in eV", "methods_and_checks": ["Plane-wave PAW DFT, with waves that fade out about a cutoff of 510 eV and end at 561, the one k-point (¼, ¼, ¼) and 0.01 eV of Gaussian smearing. A learned potential proposed each route, and r²SCAN and HSE06 each relaxed its ends and its elastic band, unless a member's note says otherwise. The other hybrids are single points on HSE06's path, and the other functionals on r²SCAN's. Each member has its own lowest route, so the partner atoms can differ, as well as what the series changes. A route has a start and an end. Each is this route's own local minimum, with the reactants or the products side by side, and their lowest form can lie well under it. Against 10 measured activation energies of H₂'s reaction with dangling bonds and of the H's loss, with zero-point terms, HSE06 was 0.35 eV off on average (16% of their size). That missed our marks, but beat predicting no change between like cases. The others' mean misses were: HISS 0.36 eV (17%), r²SCAN 0.39 eV (18%). At the Si and Ge of a channel, its barriers counted from H₂ in the gas were on average 0.33 eV too low (21%), and its energies to free an H atom 0.48 eV too high (18%). Some of the measured barriers count from H₂ dissolved in the oxide, which could move that first error by 0.1 eV (6%) either way. Those are all in Si, SiGe, SiC or SiO₂, and no other material's, passivant's or step's energy was checked. On Al₂O₃ on 4H-SiC(0001): The disorder of so small a cell leaves a built-in field of about 0.9 V/nm in the film, in HSE06, which shifts its levels with depth."], "members": [{"member": "a dangling bond on C, backed by three Si, at H169, 0.9 Å into the 4H-SiC from interface 2, the C face, (000-1), of 4H-SiC under Al₂O₃", "note": "In HSE06 the path passes a well of at least 0.23 eV, so it is more than one step, and only one of its tops was climbed.", "HSE06": 2.04, "HISS": 2.18, "r²SCAN": 2.07, "r²SCAN+rVV10": 1.95, "RPBE": 2.48}, {"member": "a dangling bond on Si, backed by three C, at H151, 0.9 Å into the 4H-SiC from interface 1, the Si face, (0001), of 4H-SiC under Al₂O₃", "HSE06": 3.07, "HISS": 3.2, "r²SCAN": 3.01, "r²SCAN+rVV10": 2.89, "RPBE": 3.33}], "agreement": {"margin": 0.05, "all methods": {"on_each_member's_sign": {"agree": 2, "disagree": 0}, "on_each_pair's_order": {"agree": 1, "disagree": 0}}, "HISS against HSE06": {"on_each_member's_sign": {"agree": 2, "disagree": 0}, "on_each_pair's_order": {"agree": 1, "disagree": 0}, "mean_difference": 0.135, "mean_absolute_difference_as_percent_of_the_mean_size": 5.3, "mean_absolute_difference_in_changes_between_members_as_percent_of_their_mean_size": 1.0}, "r²SCAN against HSE06": {"on_each_member's_sign": {"agree": 2, "disagree": 0}, "on_each_pair's_order": {"agree": 1, "disagree": 0}, "mean_difference": -0.015, "mean_absolute_difference_as_percent_of_the_mean_size": 1.8, "mean_absolute_difference_in_changes_between_members_as_percent_of_their_mean_size": 8.7}, "r²SCAN+rVV10 against HSE06": {"on_each_member's_sign": {"agree": 2, "disagree": 0}, "on_each_pair's_order": {"agree": 1, "disagree": 0}, "mean_difference": -0.135, "mean_absolute_difference_as_percent_of_the_mean_size": 5.3, "mean_absolute_difference_in_changes_between_members_as_percent_of_their_mean_size": 8.7}, "RPBE against HSE06": {"on_each_member's_sign": {"agree": 2, "disagree": 0}, "on_each_pair's_order": {"agree": 1, "disagree": 0}, "mean_difference": 0.35, "mean_absolute_difference_as_percent_of_the_mean_size": 13.7, "mean_absolute_difference_in_changes_between_members_as_percent_of_their_mean_size": 17.5}}}]}